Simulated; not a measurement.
{"series": "Ions by the loss of thd from M(thd), in the gas", "what_changes": "the central atom, M", "about": "These values are gathered from the members' own records, and the series may have further members that aren't given here. A pair of members is compared in the methods that have both. The methods disagree on it if two put it in opposite orders, each by more than any stated margin, and it's otherwise too close to tell if one is within that margin. Signs are counted likewise. A percentage is null where the mean size is within the margin. Agreement between methods doesn't show that they're right.", "quantities": [{"quantity": "the threshold at 0 K of dissociative attachment, with the electron on what is lost, in eV", "methods_and_checks": ["A threshold is the least energy that an electron has to bring for the parts at rest, with no barrier or resonance calculated, and a negative one means that the step gives out energy. Single points in PySCF, in a triple-zeta basis with diffuse functions (quadruple zeta for CCSD(T)), on ωB97X-D3(BJ) structures, with a shared spin–orbit shift and, unless the value is vertical, zero-point energy. A member may never have been made. Each ion has the lowest form that any start reached. Other isomers weren't searched for, and may lie lower. Thresholds of attachment aren't checked against measurements."], "members": [{"member": "e⁻ + Mg(thd) → Mg + thd⁻", "ωB97M-V": 0.36, "PBE0-D3(BJ)": 0.66, "r²SCAN-D4": 0.83, "B2GP-PLYP-D3(BJ)": 0.67}, {"member": "e⁻ + Rh(thd) → Rh + thd⁻", "note": "The triplet of Rh(thd) lies too close to its singlet to be sure of its spin. In ωB97M-V, Rh(thd) is a mixture of spins (⟨S²⟩ is 0.38, against 0.00 for a pure singlet), and no energy is corrected for that. Its own record has more doubts.", "ωB97M-V": 0.72, "PBE0-D3(BJ)": 0.52, "r²SCAN-D4": 0.67, "B2GP-PLYP-D3(BJ)": 0.52}, {"member": "e⁻ + Ir(thd) → Ir + thd⁻", "note": "The spin–orbit shift, which is only rough for a transition metal's ions, is 0.36 eV for this value.", "ωB97M-V": 0.39, "PBE0-D3(BJ)": 0.47, "r²SCAN-D4": 0.72, "B2GP-PLYP-D3(BJ)": 0.61}, {"member": "e⁻ + Cu(thd) → Cu + thd⁻", "ωB97M-V": 0.65, "PBE0-D3(BJ)": 0.5, "r²SCAN-D4": 0.7, "B2GP-PLYP-D3(BJ)": 0.69}], "agreement": {"margin": 0.05, "all methods": {"on_each_member's_sign": {"agree": 4, "disagree": 0}, "on_each_pair's_order": {"agree": 0, "disagree": 4, "too_close_to_tell": 2}}, "PBE0-D3(BJ) against ωB97M-V": {"on_each_member's_sign": {"agree": 4, "disagree": 0}, "on_each_pair's_order": {"agree": 0, "disagree": 2, "too_close_to_tell": 4}, "mean_difference": 0.0075, "mean_absolute_difference_as_percent_of_the_mean_size": 34.4, "mean_absolute_difference_in_changes_between_members_as_percent_of_their_mean_size": 129.1}, "r²SCAN-D4 against ωB97M-V": {"on_each_member's_sign": {"agree": 4, "disagree": 0}, "on_each_pair's_order": {"agree": 0, "disagree": 2, "too_close_to_tell": 4}, "mean_difference": 0.2, "mean_absolute_difference_as_percent_of_the_mean_size": 42.5, "mean_absolute_difference_in_changes_between_members_as_percent_of_their_mean_size": 137.3}, "B2GP-PLYP-D3(BJ) against ωB97M-V": {"on_each_member's_sign": {"agree": 4, "disagree": 0}, "on_each_pair's_order": {"agree": 1, "disagree": 3, "too_close_to_tell": 2}, "mean_difference": 0.0925, "mean_absolute_difference_as_percent_of_the_mean_size": 36.3, "mean_absolute_difference_in_changes_between_members_as_percent_of_their_mean_size": 127.6}}}, {"quantity": "the threshold at 0 K of dissociative ionisation, in eV", "methods_and_checks": ["A threshold is the least energy that an electron has to bring for the parts at rest, with no barrier or resonance calculated, and a negative one means that the step gives out energy. Single points in PySCF, in a triple-zeta basis with diffuse functions (quadruple zeta for CCSD(T)), on ωB97X-D3(BJ) structures, with a shared spin–orbit shift and, unless the value is vertical, zero-point energy. A member may never have been made. Each ion has the lowest form that any start reached. Other isomers weren't searched for, and may lie lower. The check that follows covers only the members that are marked as within it. On 16 measured thresholds of dissociative ionisation (of halomethanes, three hydrides and three carbonyls), ωB97M-V is off by a mean of 0.25 eV (2.1%), which passes the limit of 3% that was set beforehand, as do its trends."], "members": [{"member": "e⁻ + Mg(thd) → Mg⁺ + thd + 2 e⁻", "ωB97M-V": 10.86, "PBE0-D3(BJ)": 11.0, "r²SCAN-D4": 11.01, "B2GP-PLYP-D3(BJ)": 11.1}, {"member": "e⁻ + Rh(thd) → Rh⁺ + thd + 2 e⁻", "note": "The triplet of Rh(thd) lies too close to its singlet to be sure of its spin. In ωB97M-V, Rh(thd) is a mixture of spins (⟨S²⟩ is 0.38, against 0.00 for a pure singlet), and no energy is corrected for that. Its own record has more doubts.", "ωB97M-V": 10.64, "PBE0-D3(BJ)": 10.82, "r²SCAN-D4": 11.18, "B2GP-PLYP-D3(BJ)": 10.81}, {"member": "e⁻ + Ir(thd) → Ir⁺ + thd + 2 e⁻", "note": "The methods disagree on the spin of Ir⁺: the triplet is lower in ωB97M-V, by up to 0.13 eV. The relaxed Ir⁺ is taken as the quintet in every method.", "ωB97M-V": 12.06, "PBE0-D3(BJ)": 12.11, "r²SCAN-D4": 12.37, "B2GP-PLYP-D3(BJ)": 12.31}, {"member": "e⁻ + Cu(thd) → Cu⁺ + thd + 2 e⁻", "ωB97M-V": 11.16, "PBE0-D3(BJ)": 11.27, "r²SCAN-D4": 11.78, "B2GP-PLYP-D3(BJ)": 11.41}], "agreement": {"margin": 0.05, "all methods": {"on_each_member's_sign": {"agree": 4, "disagree": 0}, "on_each_pair's_order": {"agree": 5, "disagree": 1}}, "PBE0-D3(BJ) against ωB97M-V": {"on_each_member's_sign": {"agree": 4, "disagree": 0}, "on_each_pair's_order": {"agree": 6, "disagree": 0}, "mean_difference": 0.12, "mean_absolute_difference_as_percent_of_the_mean_size": 1.1, "mean_absolute_difference_in_changes_between_members_as_percent_of_their_mean_size": 9.2}, "r²SCAN-D4 against ωB97M-V": {"on_each_member's_sign": {"agree": 4, "disagree": 0}, "on_each_pair's_order": {"agree": 5, "disagree": 1}, "mean_difference": 0.405, "mean_absolute_difference_as_percent_of_the_mean_size": 3.6, "mean_absolute_difference_in_changes_between_members_as_percent_of_their_mean_size": 36.0}, "B2GP-PLYP-D3(BJ) against ωB97M-V": {"on_each_member's_sign": {"agree": 4, "disagree": 0}, "on_each_pair's_order": {"agree": 6, "disagree": 0}, "mean_difference": 0.228, "mean_absolute_difference_as_percent_of_the_mean_size": 2.0, "mean_absolute_difference_in_changes_between_members_as_percent_of_their_mean_size": 5.5}}}, {"quantity": "the threshold at 0 K of dissociative attachment, with the electron on what remains, in eV", "methods_and_checks": ["A threshold is the least energy that an electron has to bring for the parts at rest, with no barrier or resonance calculated, and a negative one means that the step gives out energy. Single points in PySCF, in a triple-zeta basis with diffuse functions (quadruple zeta for CCSD(T)), on ωB97X-D3(BJ) structures, with a shared spin–orbit shift and, unless the value is vertical, zero-point energy. A member may never have been made. Each ion has the lowest form that any start reached. Other isomers weren't searched for, and may lie lower. Thresholds of attachment aren't checked against measurements."], "members": [{"member": "e⁻ + Rh(thd) → Rh⁻ + thd", "note": "The triplet of Rh(thd) lies too close to its singlet to be sure of its spin. In ωB97M-V, Rh(thd) is a mixture of spins (⟨S²⟩ is 0.38, against 0.00 for a pure singlet), and no energy is corrected for that. Its own record has more doubts.", "ωB97M-V": 2.53, "PBE0-D3(BJ)": 2.38, "r²SCAN-D4": 2.46, "B2GP-PLYP-D3(BJ)": 2.44}, {"member": "e⁻ + Ir(thd) → Ir⁻ + thd", "ωB97M-V": 1.81, "PBE0-D3(BJ)": 1.84, "r²SCAN-D4": 1.93, "B2GP-PLYP-D3(BJ)": 2.0}, {"member": "e⁻ + Cu(thd) → Cu⁻ + thd", "ωB97M-V": 2.37, "PBE0-D3(BJ)": 2.19, "r²SCAN-D4": 2.26, "B2GP-PLYP-D3(BJ)": 2.52}], "agreement": {"margin": 0.05, "all methods": {"on_each_member's_sign": {"agree": 3, "disagree": 0}, "on_each_pair's_order": {"agree": 2, "disagree": 1}}, "PBE0-D3(BJ) against ωB97M-V": {"on_each_member's_sign": {"agree": 3, "disagree": 0}, "on_each_pair's_order": {"agree": 3, "disagree": 0}, "mean_difference": -0.1, "mean_absolute_difference_as_percent_of_the_mean_size": 5.4, "mean_absolute_difference_in_changes_between_members_as_percent_of_their_mean_size": 29.2}, "r²SCAN-D4 against ωB97M-V": {"on_each_member's_sign": {"agree": 3, "disagree": 0}, "on_each_pair's_order": {"agree": 3, "disagree": 0}, "mean_difference": -0.02, "mean_absolute_difference_as_percent_of_the_mean_size": 4.5, "mean_absolute_difference_in_changes_between_members_as_percent_of_their_mean_size": 31.9}, "B2GP-PLYP-D3(BJ) against ωB97M-V": {"on_each_member's_sign": {"agree": 3, "disagree": 0}, "on_each_pair's_order": {"agree": 2, "disagree": 1}, "mean_difference": 0.0833, "mean_absolute_difference_as_percent_of_the_mean_size": 6.4, "mean_absolute_difference_in_changes_between_members_as_percent_of_their_mean_size": 38.9}}}]}